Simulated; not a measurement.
{"formula": "RuPd7Pt4", "space_group": "P-3m1", "property": "relaxed structure and formation energy", "method": {"name": "r²SCAN", "program": "dft", "known_error": "On alloys and other crystals with few anions or none in our tests, it missed measured formation enthalpies by 0.05 eV per atom and volumes by 1.5% on average. Its competing phases and elements may have used any of our builds. Put on one zero, their energies agreed within 0.13 meV per atom in nine of ten, but about one magnetic run in fifty ended in another state."}, "notes": ["A learned potential took the relaxation's first steps, and DFT finished it. No distortion of lower symmetry was looked for, except any that an order of spins or orbitals brings, so the crystal may be unstable against one.", "The values with spin–orbit coupling rest on a further run, with no atom moved and the spins started along c. All the others leave it out.", "The hull is built from a list of measured and predicted phases of these elements, in the same method. Most of those were relaxed by a learned potential and then loosely by DFT, which in a few left the potential's cell as it was.", "In our tests the cohesive energies of 22 transition metals missed by 0.4 eV per atom on average, and a compound carries its elements' errors in proportion.", "The states at the Fermi level are averaged over about 0.1 eV.", "A label such as Pd1 counts that element's sites, in the structure's order.", "The formation energy is relative to hcp Ru, fcc Pd (ferromagnetic in r²SCAN, unlike the real metal; the moments lower that metal by about 10 meV per Pd atom) and fcc Pt.", "Our list of phases has no other structure of this formula, so none was compared."], "caution": "Some of these results are doubtful; see the notes after them.", "structure": {"cell": {"a": 2.751, "c": 27.285}, "sites": [["Ru", "1a", 0, 0, 0], ["Pd", "1b", 0, 0, 0.5], ["Pd", "2c", 0, 0, 0.2487], ["Pd", "2d", "1/3", "2/3", 0.079], ["Pd", "2d", "1/3", "2/3", 0.3317], ["Pt", "2d", "1/3", "2/3", 0.584], ["Pt", "2d", "1/3", "2/3", 0.836]], "relaxed_in": "r²SCAN", "before_relaxation": {"source": "a calculated one from the Alexandria database", "space_group": "P-3m1", "cell": {"a": 2.776, "c": 27.508}, "sites": [["Ru", "1a", 0, 0, 0], ["Pd", "1b", 0, 0, 0.5], ["Pd", "2c", 0, 0, 0.2486], ["Pd", "2d", "1/3", "2/3", 0.0793], ["Pd", "2d", "1/3", "2/3", 0.3319], ["Pt", "2d", "1/3", "2/3", 0.5839], ["Pt", "2d", "1/3", "2/3", 0.836]]}}, "values": {"formation_energy_eV_per_atom": 0.004, "energy_above_hull_meV_per_atom": 35, "cohesive_energy_eV_per_atom": 4.81, "band_gap_eV": 0.0, "states_at_fermi_level_per_eV_per_atom": 1.45, "unenhanced_sommerfeld_coefficient_mJ_per_K2_per_mol_of_atoms": 3.43, "density_g_per_cm3": 15.11, "volume_Å3_per_atom": 14.9, "magnetic_order": "ferromagnetic", "kind_of_order_is_decided_in_this_method": false, "net_moment_μB_per_formula_unit": 2.15, "formation_energy_with_spin_orbit_eV_per_atom": 0.004, "band_gap_with_spin_orbit_eV": 0.0, "states_at_fermi_level_with_spin_orbit_per_eV_per_atom": 1.48, "dimensions_of_bonding": 3, "is_polar": false, "nearest_neighbours_Å": {"Ru–Pd": 2.68, "Pd–Pd": 2.75, "Pt–Pt": 2.75}, "neighbours": {"Ru": "6 Pd at 2.68 Å and 6 Ru at 2.75 Å [cuboctahedron]", "Pd1": "6 Pd at 2.75 Å and 6 Pt at 2.79 Å [cuboctahedron]", "Pd2 and Pd4": "9 Pd at 2.75 to 2.77 Å and 3 Pt at 2.79 to 2.80 Å [cuboctahedron]", "Pd3": "3 Ru at 2.68 Å, 6 Pd at 2.75 Å and 3 Pt at 2.81 Å [cuboctahedron]", "Pt1 and Pt2": "6 Pt at 2.75 Å and 6 Pd at 2.79 to 2.81 Å [cuboctahedron]"}, "lowest_mixture_of_other_formulas": [{"formula": "Pd5Pt3", "space_group": "R-3m", "share_of_atoms": 0.833, "formation_energy_eV_per_atom": -0.035, "structure_is_from": "Alexandria"}, {"formula": "Pd3Pt", "space_group": "Cmmm", "share_of_atoms": 0.083, "formation_energy_eV_per_atom": -0.026, "structure_is_by_analogy": true}, {"formula": "Ru", "share_of_atoms": 0.083}], "energy_above_that_mixture_meV_per_atom": 35}, "notes_on_the_results": {"notes": ["The magnetic order is undecided, since the lowest states are too close to rank with confidence. DFT often gives a metal weak moments that the real one lacks, so this one's may not be real.", "Spin–orbit coupling takes its largest spin moment from 0.36 to 0.21 μB."]}, "run_times": {"relaxation_and_ground_state": ["The learned potential PET-MAD, first guess at the structure, which DFT may not use (12 atoms): 17 s on 4 vCPUs (AMD EPYC).", "r²SCAN single point, 2 runs (12 atoms): 8 s (64 k-points, spin-polarised) and 27 s (392 k-points, light settings) on 4 vCPUs.", "r²SCAN single point, 49 runs (spin-polarised): from 9 s to 2.5 min (both of those: 12 atoms, 392 k-points, light settings) on 16 vCPUs, summing to 28 min.", "r²SCAN relaxation, 2 runs (12 atoms, 225 k-points, spin-polarised, 4 steps): 9 to 36 s each on 16 vCPUs.", "r²SCAN single point, 9 runs (24 atoms, 196 k-points, spin-polarised, light settings): 65 s to 3.5 min each on 16 vCPUs, summing to 20 min.", "r²SCAN single point with band energies (12 atoms, 648 k-points, bands at 122 k-points, spin-polarised): 24 s on 16 vCPUs (AMD EPYC).", "r²SCAN single point with density of states (12 atoms, 144 k-points, 1,152-point k-mesh for the density of states, spin-polarised): 25 s on 16 vCPUs (Intel Xeon).", "r²SCAN+SOC single point with density of states (12 atoms, 144 k-points, 1,152-point k-mesh for the density of states): 39 s on 16 vCPUs (AMD EPYC).", "Together these used 13 vCPU-hours."]}}